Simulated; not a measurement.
{"formula": "Sc4RuPt2", "space_group": "R-3m", "property": "optical response and colour of a metal", "method": {"name": "r²SCAN", "program": "dft", "known_error": "In our tests on 21 metals, its reflectance near 633 nm missed the measured one by 4 percentage points in the median, but by 19 to 28 in copper, TiN and AuAl₂, and in an earlier test by 38 in VN."}, "notes": ["The spectrum is that of independent particles, without local fields or spin–orbit coupling. The free electrons' damping isn't calculated, but taken as 0.1 eV. The transitions between bands are smeared by 0.1 eV, and their lifetimes, which would smooth peaks and dips, are left out.", "A reflectance is a flat surface's at normal incidence, and the colour is that of its mirror reflection in daylight. They and ε are means over polarisations. The film is free-standing and has that mean ε, and the sunlight is AM1.5G. The sphere is far smaller than the wavelength, and a value for a range is a mean over photon energy.", "The lowest plasmon is taken as the first energy at which ε₁ rises through zero with an ε₂ under 2, or under 5 if that zero is sharp. The strongest peak of energy loss can lie far higher. Over 8 eV ε₁ often grazes zero, so the plasmon can be many eV wide, and another zero could have counted. Its energy hasn't been tested against measurement."], "structure": {"cell": {"a": 4.554, "c": 22.307}, "sites": [["Sc", "6c", 0, 0, 0.1248], ["Sc", "6c", 0, 0, 0.3759], ["Ru", "3a", 0, 0, 0], ["Pt", "6c", 0, 0, 0.2506]], "relaxed_in": "r²SCAN", "starting_structure": "a calculated one from the Alexandria database"}, "values": {"unscreened_plasma_energy_of_free_electrons_eV": 4.15, "least_unscreened_plasma_energy_over_polarisations_eV": 4.05, "polarisation_of_plasmon_and_onset": "none, as they are those of the mean ε", "lowest_plasmon_eV": 12.26, "interband_onset_eV": null, "reflectance_percent": {"450 nm": 42, "550 nm": 47, "633 nm": 55, "650 nm": 57}, "permittivity_at_633_nm": {"ε1": -3.9, "ε2": 15}, "interband_ε2": {"0.5 eV": 13, "0.75 eV": 13, "1 eV": 22, "1.25 eV": 32, "1.5 eV": 32, "2 eV": 14, "3 eV": 9.1, "5 eV": 9.7}, "plasmonic_quality_−ε1/ε2_at_633_nm": 0.25, "colour_CIELAB": {"L*": 75, "a*": 3, "b*": 6, "C*": 7}, "sunlight_absorbed_by_an_opaque_piece_percent": 47, "daylight_through_a_10_nm_film_percent": 32, "width_of_hyperbolic_range_eV": 0.0, "absorption_of_a_small_sphere_in_water_um2_per_um3": {"400 to 700 nm": 19, "700 to 1350 nm": 4.4}, "mean_interband_ε2_from_800_to_2500_nm": 23}, "ground_state": {"method": "r²SCAN", "program": "dft", "energy_above_hull_meV_per_atom": 9, "magnetic_order": "none"}, "notes_on_the_results": {"notes": ["The free electrons' plasma energy is 4.15 eV (4.1 across c and 4.3 along c). The mean ε₁ first rises through zero at 0.75 eV, but with an ε₂ of 17 that is too damped to count as a plasmon. The lowest zero that is sharp, or has little loss, is the plasmon at 12.26 eV.", "Up to 8 eV, the mean ε₂ of the transitions between bands has local peaks of 34 at 1.4 eV and 16 at 4.2 eV. It is already over 1 at 0.3 eV, the lowest energy that is looked at, so no onset is given. A clear window, in which it stays under 1 just above the plasmon, is looked for only where the plasmon lies under 5 eV.", "At 633 nm, depending on the polarisation, it reflects 56% across c and 53% along c, a contrast of 3 points.", "Between 0.5 and 5 eV, a small sphere of it in water absorbs with its most prominent peak at 4.80 eV, where its cross-section for each volume is 57 μm² per μm³ and ε is −2.0 + 7.9i for the polarisation that absorbs most. The sphere's plasmon needs ε₁ near −3.5 and a small ε₂.", "From 2.20 eV to 2.43 eV, ε₁ is negative for one polarisation and positive for another, and that is the widest of several such stretches. But to count as hyperbolic it has to be larger in size than ε₂ in both, and no such range is 0.05 eV wide. Within that stretch it comes nearest at 2.32 eV, where ε is −0.39 + 14i across c and 1.1 + 12i along c."]}, "run_times": {"this_property": ["r²SCAN single point with independent-particle optics (7 atoms, 500 k-points, 124 bands, k·p interpolation between the k-points): 72 s on 4 vCPUs (AMD EPYC)."]}}